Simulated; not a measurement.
{"formula": "CaNiGa3", "space_group": "I4mm", "property": "electric field gradients and quadrupole couplings", "method": {"name": "r²SCAN", "program": "dft", "known_error": "In our tests on 74 crystals, 83 quadrupole couplings of various elements lay typically 10% from the measured ones, and within 25% four times in five, though small ones can be far off."}, "notes": ["The gradients are for atoms at rest. Vzz is the tensor's principal value of largest size. A coupling is the size of eQVzz/h, for the isotope's tabulated quadrupole moment Q (Stone, IAEA, INDC(NDS)-0833, 2021). A site's number counts its element's sites in the structure's order."], "caution": "Some of these results are doubtful; see the notes after them.", "values": {"sites": {"Ca": {"Vzz_1e21_V_per_m2": 1.69, "asymmetry": 0.0, "isotope": "43Ca", "quadrupole_coupling_size_MHz": 1.67, "highest_NQR_line_MHz": 0.357}, "Ni": {"Vzz_1e21_V_per_m2": null}, "Ga1": {"Vzz_1e21_V_per_m2": -3.18, "asymmetry": 0.0, "Vzz_axis": "along c (towards a neighbouring Ni)", "isotope": "69Ga", "quadrupole_coupling_size_MHz": 13.1, "highest_NQR_line_MHz": 6.57}, "Ga2": {"Vzz_1e21_V_per_m2": 5.85, "asymmetry": 0.18, "Vzz_axis": "at right angles to c", "isotope": "69Ga", "quadrupole_coupling_size_MHz": 24.2, "highest_NQR_line_MHz": 12.2}}}, "structure": {"cell": {"a": 4.162, "c": 10.329}, "sites": [["Ca", "2a", 0, 0, 0], ["Ni", "2a", 0, 0, 0.3707], ["Ga", "2a", 0, 0, 0.5964], ["Ga", "4b", 0, 0.5, 0.2584]], "relaxed_in": "r²SCAN", "starting_structure": "a calculated one from the Open Quantum Materials Database"}, "ground_state": {"method": "r²SCAN", "program": "dft", "energy_above_hull_meV_per_atom": 52, "magnetic_order": "none"}, "notes_on_the_results": {"notes": ["In 10²¹ V/m², Vzz comes out as +0.15 (asymmetry 0.00) at Ni. That isn't given as a value, since it changes much with the k-points.", "By Löwdin's projections, Ga1's p orbital along the axis of Vzz holds 0.78 electrons, and the two across it 0.76 each on average; Ga2's p orbital along the axis of Vzz holds 0.64 electrons, and the two across it 0.79 each on average. These counts move charge from anions to cations, so they compare only between sites with like neighbours, and to about 0.03 electron. In our tests an imbalance of under 0.2 electron followed the gradient poorly.", "At Ca, a coarser mesh of k-points may change the gradient by up to a quarter, or by 0.04 × 10²¹ V/m² where it is small."]}, "run_times": {"this_property": ["r²SCAN single point with electric field gradients, 2 runs (5 atoms): 23 s (2,025 k-points) and 60 s (4,608 k-points) on 4 vCPUs (AMD EPYC).", "r²SCAN single point (5 atoms, 972 k-points): 19 s on 4 vCPUs (AMD EPYC).", "Together these used 6.8 vCPU-minutes."]}}